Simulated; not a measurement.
{"formula": "Rb4Re6S13", "space_group": "C2/c", "property": "effective masses", "method": {"name": "r²SCAN+rVV10 without spin–orbit coupling or phonons, as the bare bands' conductivity masses, averaged over each edge's carriers at 300 K", "program": "The DFT code and BoltzTraP2 26.3.1", "known_error": "In our tests against HSE06 with spin–orbit coupling, r²SCAN's mean masses were 8% off for the electrons of 12 semiconductors and 13% off for the holes of nine, which were mostly too light."}, "notes": ["A carrier's mass is the harmonic mean over directions.", "The distance to the next band is the least at one k-point, among the states within 0.1 eV of the edge.", "Spin–orbit coupling on its heavy atoms can change the masses markedly.", "Coordinates of k are in the reciprocal axes of the conventional cell.", "The remaining notes are on the crystal's structure and ground state.", "The gap in r²SCAN+rVV10 is typically 20 to 30% too narrow, by our tests."], "values": {"electron_mass_mₑ": 1.9, "electron_masses_by_direction_mₑ": {"at 11° from [10−1]": 1.2, "along b": 2.5, "at 10° from [101]": 2.9}, "electron_density_of_states_mass_mₑ": 3.5, "effective_density_of_conduction_states_at_300_K_per_cm3": 1.6e+20, "conduction_bottom_at": "zone-boundary point k = (0.5, 0.5, −0.5)", "distance_to_the_next_conduction_band_eV": 0.0, "hole_mass_mₑ": 1.8, "hole_masses_by_direction_mₑ": {"at 7° from [10−1]": 0.86, "at 24° from the normal to the bc plane": 3.3, "along b": 6.0}, "hole_density_of_states_mass_mₑ": 2.2, "effective_density_of_valence_states_at_300_K_per_cm3": 8.1e+19, "valence_top_at": "Γ", "distance_to_the_next_valence_band_eV": 0.08}, "structure": {"cell": {"a": 9.69, "b": 16.722, "c": 13.952, "beta": 99.53}, "sites": [["Rb", "8f", 0.227, 0.0289, 0.3379], ["Rb", "8f", 0.2354, 0.3617, 0.3833], ["Re", "8f", 0.1211, 0.2213, 0.0761], ["Re", "8f", 0.1355, 0.2097, 0.8912], ["Re", "8f", 0.1659, 0.3489, 0.9791], ["S", "4e", 0, 0.8582, 0.25], ["S", "8f", 0.052, 0.1911, 0.3224], ["S", "8f", 0.0541, 0.2794, 0.5496], ["S", "8f", 0.061, 0.4834, 0.9465], ["S", "8f", 0.0993, 0.0954, 0.991], ["S", "8f", 0.1535, 0.3505, 0.1494], ["S", "8f", 0.1848, 0.3312, 0.811]], "relaxed_in": "r²SCAN+rVV10", "starting_structure": "a calculated one from the Materials Project"}, "ground_state": {"method": "r²SCAN+rVV10", "program": "dft", "energy_above_hull_meV_per_atom": 4, "magnetic_order": "none"}, "run_times": {"this_property": ["r²SCAN+rVV10 single point with band energies, 6 runs (46 atoms, 12 k-points): from 18 s (bands at 22 k-points) to 2.9 min (bands at 320 k-points) on 16 vCPUs (AMD EPYC), summing to 11 min.", "BoltzTraP2, band interpolation and Boltzmann transport (46 atoms, 12 bands, 447 irreducible k-points): 11 s on 4 vCPUs (Intel Xeon).", "Together these used 2.8 vCPU-hours."]}}